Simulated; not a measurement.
{"material": "amorphous Zr₇₆Al₂₄ oxide", "nominal_atomic_percent": {"Al": 8.33, "O": 65.28, "Zr": 26.39}, "how_its_cells_were_made": "The learned potential PET-MAD-S 1.6 cooled 6 melts of about 98 atoms (starting temperature 3400 to 4100 K) at 76 to 240 K/ps, with its pressure corrected to DFT's, to 45% of their starting temperature, and then to 300 K in a few ps. VASP, in r²SCAN+rVV10 without spin, then relaxed each glass's atoms and volume at 0 K. Springs kept the hot anions from pairing. So fast a quench leaves more disorder than a real glass has, and the composition may really crystallise or unmix.", "cell": "Number 2 of 6. One cell's values scatter about the glass's.", "atoms_in_the_cell": {"Al": 8, "O": 64, "Zr": 26}, "structure": {"method": "A learned potential's quench, last relaxed in r²SCAN+rVV10 by our DFT code.", "cubic_cell_side_angstrom": 10.522, "positions_angstrom": {"Al": [[7.9, 4.41, 4.08], [8.25, 9.11, 4.63], [8.66, 2.38, 1.81], [0.31, 3.2, 3.96], [5.56, 2.6, 5.0], [8.43, 2.07, 9.35], [8.91, 10.36, 1.21], [4.05, 10.38, 5.73]], "O": [[3.75, 2.51, 0.68], [7.72, 0.29, 7.54], [7.54, 0.96, 1.78], [2.26, 6.61, 8.34], [5.06, 1.2, 6.27], [7.8, 5.72, 2.89], [4.67, 9.53, 4.34], [6.12, 4.03, 0.99], [9.08, 3.31, 3.27], [9.97, 1.26, 1.8], [2.28, 7.11, 3.91], [5.46, 10.44, 10.09], [6.63, 6.66, 0.92], [8.18, 8.87, 0.4], [2.53, 0.42, 6.39], [0.38, 4.34, 9.26], [8.43, 4.77, 5.71], [1.25, 8.13, 6.08], [6.73, 2.38, 8.89], [4.94, 3.78, 7.19], [3.38, 4.27, 9.34], [8.98, 0.56, 10.02], [1.57, 1.2, 0.18], [3.82, 6.45, 6.23], [1.09, 4.77, 4.18], [7.62, 8.82, 3.0], [1.52, 2.33, 8.15], [9.05, 2.55, 7.78], [4.73, 9.21, 6.88], [3.48, 6.94, 1.49], [8.41, 5.06, 8.44], [7.27, 8.33, 5.89], [1.3, 6.38, 0.27], [10.17, 10.42, 7.47], [1.95, 9.67, 3.64], [9.17, 6.33, 0.21], [1.36, 3.9, 1.48], [0.55, 8.49, 9.2], [6.4, 6.1, 6.73], [2.41, 9.26, 1.04], [6.8, 8.88, 8.69], [4.57, 7.31, 9.49], [7.21, 2.57, 5.8], [5.12, 7.09, 3.71], [3.72, 2.82, 4.93], [6.14, 4.18, 4.08], [8.59, 3.21, 0.24], [1.49, 2.02, 3.34], [5.39, 1.77, 3.42], [9.78, 10.02, 4.89], [0.09, 6.86, 2.62], [10.36, 2.52, 5.54], [3.4, 0.6, 2.17], [2.2, 4.25, 6.67], [5.24, 9.17, 1.72], [9.05, 7.55, 8.11], [4.13, 1.59, 8.75], [3.73, 4.59, 2.64], [0.06, 5.77, 6.92], [10.14, 9.32, 2.12], [5.97, 4.99, 9.13], [2.89, 9.62, 9.02], [7.4, 0.21, 4.69], [9.24, 7.49, 4.73]], "Zr": [[0.21, 3.67, 7.31], [0.03, 6.39, 9.1], [7.04, 4.02, 7.27], [6.23, 10.52, 3.03], [1.43, 9.55, 7.54], [3.55, 8.56, 2.78], [3.49, 0.39, 0.05], [5.77, 0.14, 8.06], [3.25, 2.45, 6.97], [1.85, 6.05, 5.78], [8.82, 9.45, 8.75], [5.55, 5.49, 2.51], [7.63, 5.07, 10.38], [8.74, 7.35, 1.98], [8.87, 1.1, 6.01], [4.19, 5.74, 8.12], [5.09, 3.22, 9.87], [0.48, 8.39, 4.08], [1.2, 0.33, 2.1], [2.6, 7.76, 10.12], [3.44, 2.56, 2.92], [1.78, 3.18, 10.19], [8.47, 6.66, 6.45], [1.81, 5.73, 2.22], [5.4, 7.64, 5.63], [6.08, 8.41, 10.5]]}}, "density": {"method": "The volume that VASP's r²SCAN+rVV10 gave after the learned potential's quench.", "known_error": "It was 4% from the measured density (root mean square) in 45 oxide glasses and dense films.", "g_per_cm3": 5.15}, "thermal_conductivity": {"method": "Calculated by the harmonic theory of Allen and Feldman, in r²SCAN+rVV10 without spin, by our plane-wave PAW DFT code. That relaxed the cell's atoms again at its volume, to 0.003 eV/Å, and found its force constants by perturbation theory, at 500 eV and Γ. They were interpolated to 4×4×4 wavevectors, with the long-ranged forces of the Born charges. A mode's diffusivity sums its couplings to the others by the heat flux, and we gave that sum's delta function a Gaussian's standard deviation of 1.3 meV, which is four spacings of the lower half of the modes. The modes have Bose–Einstein statistics, and the structure is frozen at every temperature. Anharmonicity, the long free paths of sound waves, any electrons' heat and a film's interfaces are left out.", "known_error": "It usually reads low, and it failed its check on films. For about 55 bulk oxide glasses at room temperature, it gave a median 0.8 of the measured value, and 0.65 to 1.1 for eight in ten. About a quarter of those were measured as diffusivities, which we multiplied by our own heat capacities. For 19 oxide and nitride films the median was 0.8 too, but that range was 0.5 to 1.6, and it predicted the changes between one laboratory's films no better than assuming none. In–Zn and In–Ga–Zn oxides read 0.45 to 0.75, and no oxide of Hf or Zr could be checked. Other temperatures are nearly unchecked, and the cold values can be much lower still, as Si₃N₄'s was at 100 K.", "at_300_k_w_per_m_k": 1.07, "along_x_y_and_z_at_300_k_w_per_m_k": [0.984, 1.15, 1.09], "by_temperature_w_per_m_k": {"100 K": 0.484, "150 K": 0.71, "200 K": 0.875, "250 K": 0.991, "300 K": 1.07, "400 K": 1.17, "500 K": 1.23, "600 K": 1.26}}, "dielectric_response": {"method": "Perturbation theory in r²SCAN+rVV10 by our DFT code, on a shifted 2×2×2 mesh, with the ions' part from the harmonic modes at Γ. One soft mode can dominate that part in a cell.", "known_error": "These weren't themselves checked against measurements. In 356 oxide cells both constants were a median 2% above those of a method in VASP, whose static constant erred by about 25% against measured oxides. That one was 1.6 to 1.8 times too high for five of nine films with much La or Zr, and only 0.4 to 0.6 of the four highest measured constants, those of Nb₂O₅, SrTa₂O₆, LaLuO₃ and a bismuth borate.", "electronic_dielectric_constant": 4.42, "static_dielectric_constant": 22.0, "mean_born_charges_e": {"Al": 2.98, "O": -2.45, "Zr": 5.11}}, "notes_on_the_results": {"remarks": ["1 of the 6 melts showed Bragg peaks at first, and ended amorphous only when cooled again, faster."]}, "run_times": ["r²SCAN+rVV10 relaxation, perturbation theory with a field and Allen–Feldman sums in our DFT code (98 atoms): 427 s on 16 vCPUs (AMD EPYC)."]}